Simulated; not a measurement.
{"formula": "HfPtAuZn", "space_group": "F-43m", "property": "relaxed structure and formation energy", "method": {"name": "r²SCAN", "program": "dft", "known_error": "On alloys and other crystals with few anions or none in our tests, it missed measured formation enthalpies by 0.05 eV per atom and volumes by 1.5% on average. Its competing phases and elements may have used any of our builds. Put on one zero, their energies agreed within 0.13 meV per atom in nine of ten, but about one magnetic run in fifty ended in another state."}, "notes": ["A learned potential took the relaxation's first steps, and DFT finished it. No distortion of lower symmetry was looked for, except any that an order of spins or orbitals brings, so the crystal may be unstable against one.", "The values with spin–orbit coupling rest on a further run, with no atom moved. All the others leave it out.", "The hull is built from a list of measured and predicted phases of these elements, in the same method. Most of those were relaxed by a learned potential and then loosely by DFT, which in a few left the potential's cell as it was.", "In our tests the cohesive energies of 22 transition metals missed by 0.4 eV per atom on average, and a compound carries its elements' errors in proportion.", "The states at the Fermi level are averaged over about 0.1 eV.", "The formation energy is relative to hcp Hf, fcc Pt, fcc Au and hcp Zn.", "Our list of phases has no other structure of this formula, so none was compared."], "values": {"formation_energy_eV_per_atom": -0.679, "energy_above_hull_meV_per_atom": 87, "cohesive_energy_eV_per_atom": 4.91, "band_gap_eV": 0.0, "states_at_fermi_level_per_eV_per_atom": 0.44, "unenhanced_sommerfeld_coefficient_mJ_per_K2_per_mol_of_atoms": 1.03, "density_g_per_cm3": 15.63, "volume_Å3_per_atom": 16.89, "magnetic_order": "none", "formation_energy_with_spin_orbit_eV_per_atom": -0.677, "band_gap_with_spin_orbit_eV": 0.0, "states_at_fermi_level_with_spin_orbit_per_eV_per_atom": 0.45, "dimensions_of_bonding": 3, "is_polar": false, "nearest_neighbours_Å": {"Hf–Au": 2.8, "Hf–Pt": 2.8, "Pt–Zn": 2.8}, "neighbours": {"Hf": "4 Pt at 2.80 Å, 4 Au at 2.80 Å and 6 Zn at 3.23 Å", "Pt": "4 Zn at 2.80 Å, 4 Hf at 2.80 Å and 6 Au at 3.23 Å", "Au": "4 Hf at 2.80 Å, 4 Zn at 2.80 Å and 6 Pt at 3.23 Å", "Zn": "4 Pt at 2.80 Å, 4 Au at 2.80 Å and 6 Hf at 3.23 Å"}, "lowest_mixture_of_other_formulas": [{"formula": "HfPtAu", "space_group": "P4/nmm", "share_of_atoms": 0.562, "formation_energy_eV_per_atom": -0.979, "structure_is_from": "OQMD"}, {"formula": "AuZn3", "space_group": "Pm-3n", "share_of_atoms": 0.25, "formation_energy_eV_per_atom": -0.18, "structure_is_from": "the Materials Project"}, {"formula": "HfPtZn", "space_group": "Cmcm", "share_of_atoms": 0.188, "formation_energy_eV_per_atom": -0.908, "structure_is_by_analogy": true}], "energy_above_that_mixture_meV_per_atom": 87}, "structure": {"cell": {"a": 6.466}, "sites": [["Hf", "4a", 0, 0, 0], ["Pt", "4c", 0.25, 0.25, 0.25], ["Au", "4d", 0.75, 0.75, 0.75], ["Zn", "4b", 0.5, 0.5, 0.5]], "relaxed_in": "r²SCAN", "before_relaxation": {"source": "a calculated one from the Alexandria database", "space_group": "F-43m", "cell": {"a": 6.517}, "sites": [["Hf", "4a", 0, 0, 0], ["Pt", "4c", 0.25, 0.25, 0.25], ["Au", "4d", 0.75, 0.75, 0.75], ["Zn", "4b", 0.5, 0.5, 0.5]]}}, "notes_on_the_results": {"notes": ["No lower state came from starting with parallel or opposed spins."]}, "run_times": {"relaxation_and_ground_state": ["The learned potential PET-MAD, first guess at the structure, which DFT may not use (4 atoms): 14 s on 4 vCPUs (AMD EPYC).", "r²SCAN single point, 7 runs: from 8 s (4 atoms, 8×8×8 k-mesh, spin-polarised, light settings) to 26 s (8 atoms, 256 k-points, spin-polarised, light settings) on 4 vCPUs (Intel Xeon), summing to 95 s.", "r²SCAN relaxation, 2 runs (4 atoms): 8 s (8×8×8 k-mesh, 2 steps) and 20 s (15×15×15 k-mesh, 4 steps) on 4 vCPUs (Intel Xeon).", "r²SCAN single point with band energies (4 atoms, 9×9×9 k-mesh, bands at 108 k-points): 16 s on 4 vCPUs (Intel Xeon).", "r²SCAN single point with density of states (4 atoms, 13×13×13 k-mesh): 17 s on 4 vCPUs (Intel Xeon).", "r²SCAN+SOC single point with density of states (4 atoms, 13×13×13 k-mesh): 21 s on 16 vCPUs (Intel Xeon).", "Together these used 17 vCPU-minutes."]}}